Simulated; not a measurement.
{"formula": "V2Cr2Mn", "space_group": "Cmcm", "property": "magnetic ground state among collinear orders", "method": {"name": "r²SCAN", "program": "dft", "known_error": "On metals of V to Ni other than oxides and halides in our tests, it told rightly whether a magnet has a net moment or is an antiferromagnet in 82 of 96, made strong magnets' net moments 14% too large on average, and gave moments to 13 of 22 that have no magnetic order. Its competing phases and elements may have used any of our builds. Put on one zero, their energies agreed within 0.13 meV per atom in nine of ten, but about one magnetic run in fifty ended in another state."}, "notes": ["The moments are spins alone, and a site's is that within a sphere whose radius is about 0.4 of its atom's shortest bond.", "A label such as V1 counts that element's sites, in the structure's order.", "r²SCAN puts the magnetic metals Cr, Fe and Co too low in energy beside many of their compounds, so one that has been made can seem unstable, most of all where that element is among its competing phases.", "Plain r²SCAN's moments in the antiferromagnetic metals that we tested were about right where the measured ones are large, but 1 to 2 μB too high where those are about 2 μB or less. Plain r²SCAN also gives moments, small or large, to many metals that have no magnetic order.", "r²SCAN's large moments on V made several metals' volumes over 5% too large in our tests."], "caution": "Some of these results are doubtful; see the notes after them.", "values": {"magnetic_order": "antiferromagnetic", "kind_of_order_is_decided_in_this_method": true, "net_moment_μB_per_formula_unit": 0.0, "site_moments_μB": {"V1": [1.32, -1.32], "V2": [1.63, -1.63], "Cr1": [2.41, -2.41], "Cr2": [1.75, -1.75], "Mn": [2.65, -2.65]}, "list_of_orders": [{"order": "the ground state's order (spins opposed in all of the Cr2–V2 pairs at 2.54 Å, all of the Cr2–V1 pairs at 2.55 Å, all of the Cr1–Cr1 pairs at 2.55 Å and all of the Cr1–V2 pairs at 2.57 Å)", "energy_meV_per_magnetic_atom": -110}, {"order": "spins opposed in all of the Cr2–V2 pairs at 2.54 Å, 2/3 of the Cr2–V1 pairs at 2.55 Å, all of the Cr1–Cr1 pairs at 2.55 Å and all of the Cr1–V2 pairs at 2.57 Å", "energy_meV_per_magnetic_atom": -92}, {"order": "spins opposed in all of the Cr2–V2 pairs at 2.54 Å, all of the Cr2–V1 pairs at 2.55 Å, none of the Cr1–Cr1 pairs at 2.55 Å and none of the Cr1–V2 pairs at 2.57 Å (0.5 to 1.7 μB on Cr)", "energy_meV_per_magnetic_atom": 0}]}, "structure": {"cell": {"a": 2.963, "b": 20.966, "c": 4.162}, "sites": [["V", "4c", 0, 0.0482, 0.25], ["V", "4c", 0, 0.851, 0.25], ["Cr", "4c", 0, 0.2507, 0.25], ["Cr", "4c", 0, 0.4493, 0.25], ["Mn", "4c", 0, 0.6502, 0.25]], "relaxed_in": "r²SCAN", "starting_structure": "a calculated one from the Alexandria database"}, "ground_state": {"method": "r²SCAN", "program": "dft", "energy_above_hull_meV_per_atom": 24}, "notes_on_the_results": {"notes": ["By their coarse meshes of k-points, the list's energies can be several meV off.", "Spins are opposed in all of the Cr2–V2 pairs at 2.54 Å and in all of the Cr2–V1 pairs at 2.55 Å. The spins form alternating (100) layers, 1.5 Å apart.", "This is the lowest state found from 90 collinear starts. The list's distances and energies, per V or Cr or Mn atom, are from rougher runs with fewer k-points, on one structure close to the final one. With the two compared states relaxed and with the full k-points, this state lies 79 meV per V or Cr or Mn atom below the state that parallel spins led to. Some spins of a parallel start turned over by themselves, so there is no relaxed parallel state to compare with. The list leaves out further states, from +70 up."]}}